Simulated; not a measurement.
{"material": "amorphous Sc₀.₈Ba₀.₂O₁.₄ on InSb", "family": "amorphous insulators on silicon, germanium and other cubic channels", "design": {"channel": "InSb", "host": "Sc", "guest": "Ba", "share": 0.2, "nitrogen": 0}, "what": "one periodic stack of amorphous Sc₀.₈Ba₀.₂O₁.₄ and InSb(001), with two interfaces", "formula": "Ba15In48Sc60O117Sb40", "method": "A stack is periodic, with two abrupt interfaces on InSb(001), and has no native oxide, interlayer, hydrogen or fixed charge. Both of the channel's faces end in In. The insulator has just enough extra anions to take the electrons of the faces' cut bonds. The insulator was melted and quenched between the faces by the learned potential PET-MAD, with every mass set to 25 u, under restraints that keep the channel whole, its back bonds free of anions, the anions apart and the film unpolarised. Then r²SCAN relaxed it for up to about eight steps at one k-point, with the channel's inner planes held, and lined up the two sides by the potentials at their atoms. The insulator's edges are medians over 6 cells of the glass alone, which PET-MAD quenched and r²SCAN relaxed. They are from PBE0 with 1/ε∞ of exact exchange, in one snapshot of PET-MAD's zero-point and 300 K vibrations. The channel's edges are HSE06's at r²SCAN's lattice, with the valence edge raised as spin–orbit coupling raises r²SCAN's. The code is our DFT code, but for the channel's lattice and spin–orbit shift and the glass's ε∞, which are VASP's.", "check_against_measurements": {"summary": "This method failed its check, against internal photoemission from one group on 12 channels and photoemission from seven groups on silicon. Between channels, a change in the insulator's conduction edge over the channel's valence edge was 0.68 eV off (root mean square), where 0.5 was allowed and predicting no change gives 0.70. A change of insulator was 0.69 eV off for electrons, against 0.64, and 0.87 for holes, against 0.92. Without silica, both were about twice as far off as predicting no change. Against internal photoemission, the conduction edges of insulators other than silica lay 0.5 eV too low on silicon, on average, and 0.5 eV too high on germanium. Barriers for holes were 0.7 eV too high on average, and Al₂O₃'s and HfO₂'s on silicon 0.9 to 2.3 eV too high. Nine of the alloy channels weren't compared, SiGe among them. The channel's gap, which the barrier for electrons subtracts, is unchecked, as are the density, the permittivity and the bonds.", "properties": {}}, "caveats": ["The potential feels no long-range field, and it sets where the ions near the interface end up, and so the interface's dipole. Melting eight pairs again in r²SCAN moved their mean barriers by up to 0.7 eV, and the standard errors leave that out.", "A stack has a gap if r²SCAN gives it over 0.3 eV at its one k-point. The others are averaged in, and the mean is unsound if they are the majority.", "By our own rule, a cell is partly crystallised if its cations' strongest Bragg peak is over half a perfect crystal's. Glassy ones have 0.15 to 0.4 of it, and some lie between.", "The hybrid's gaps of these glasses can miss those of real films by about 2 eV either way. Silica's is 9.9 eV against a measured 8.9 (Afanas'ev and Stesmans, 2000)."], "caution": "Some of these results are doubtful; see the notes after them.", "this_stack": {"electron_barrier_ev": 3.345, "hole_barrier_ev": 2.246, "r2scan_gap_at_one_k_point_ev": 0.103}, "mean_of_all_stacks": {"electron_barrier_ev": 3.258, "hole_barrier_ev": 2.333, "percent_with_a_gap": 80.0}, "partly_crystallised": false, "strongest_bragg_peak_of_the_cations": 0.181, "mean_atom_of_the_channel_faces": {"bonds_to_insulator_anions": 2.125, "bonds_to_insulator_cations": 0.312, "bonds_along_the_face": 0.125, "share_with_under_four_bonds": 0.0}, "largest_force_left_ev_angstrom": 0.161, "quench_ps": 13.8, "structure_from_learned_potential": {"lattice_angstrom": [[13.113, 0.0, 0.0], [0.0, 13.113, 0.0], [0.0, 0.0, 36.225]], "sites_fractional": [["In", 0.9932, 0.0231, 0.4454], ["In", 0.2994, 0.3148, 0.4581], ["In", 0.0354, 0.5639, 0.4471], ["In", 0.2635, 0.7521, 0.4516], ["In", 0.5087, 0.0244, 0.4561], ["In", 0.724, 0.2276, 0.4622], ["In", 0.4579, 0.4726, 0.4566], ["In", 0.8184, 0.7958, 0.4577], ["Sb", 0.132, 0.3902, 0.4107], ["Sb", 0.3726, 0.1429, 0.4119], ["Sb", 0.1328, 0.8864, 0.4098], ["Sb", 0.3852, 0.6274, 0.4062], ["Sb", 0.6236, 0.376, 0.4145], ["Sb", 0.8699, 0.1525, 0.4043], ["Sb", 0.6273, 0.8749, 0.4129], ["Sb", 0.8751, 0.6448, 0.4056], ["In", 0.0091, 0.2621, 0.3619], ["In", 0.2567, 0.0084, 0.3639], ["In", 0.0111, 0.7626, 0.3618], ["In", 0.2551, 0.5069, 0.362], ["In", 0.5056, 0.2537, 0.364], ["In", 0.7501, 0.0032, 0.3654], ["In", 0.5088, 0.7595, 0.3631], ["In", 0.7467, 0.4977, 0.3646], ["Sb", 0.125, 0.125, 0.3167], ["Sb", 0.375, 0.375, 0.3167], ["Sb", 0.125, 0.625, 0.3167], ["Sb", 0.375, 0.875, 0.3167], ["Sb", 0.625, 0.125, 0.3167], ["Sb", 0.875, 0.375, 0.3167], ["Sb", 0.625, 0.625, 0.3167], ["Sb", 0.875, 0.875, 0.3167], ["In", 0.0, 0.0, 0.2715], ["In", 0.25, 0.25, 0.2715], ["In", 0.0, 0.5, 0.2715], ["In", 0.25, 0.75, 0.2715], ["In", 0.5, 0.0, 0.2715], ["In", 0.75, 0.25, 0.2715], ["In", 0.5, 0.5, 0.2715], ["In", 0.75, 0.75, 0.2715], ["Sb", 0.125, 0.375, 0.2262], ["Sb", 0.375, 0.125, 0.2262], ["Sb", 0.125, 0.875, 0.2262], ["Sb", 0.375, 0.625, 0.2262], ["Sb", 0.625, 0.375, 0.2262], ["Sb", 0.875, 0.125, 0.2262], ["Sb", 0.625, 0.875, 0.2262], ["Sb", 0.875, 0.625, 0.2262], ["In", 0.0, 0.25, 0.181], ["In", 0.25, 0.0, 0.181], ["In", 0.0, 0.75, 0.181], ["In", 0.25, 0.5, 0.181], ["In", 0.5, 0.25, 0.181], ["In", 0.75, 0.0, 0.181], ["In", 0.5, 0.75, 0.181], ["In", 0.75, 0.5, 0.181], ["Sb", 0.125, 0.125, 0.1357], ["Sb", 0.375, 0.375, 0.1357], ["Sb", 0.125, 0.625, 0.1357], ["Sb", 0.375, 0.875, 0.1357], ["Sb", 0.625, 0.125, 0.1357], ["Sb", 0.875, 0.375, 0.1357], ["Sb", 0.625, 0.625, 0.1357], ["Sb", 0.875, 0.875, 0.1357], ["In", 0.0065, 0.9918, 0.0887], ["In", 0.2485, 0.246, 0.0895], ["In", 0.9987, 0.504, 0.0906], ["In", 0.2495, 0.7469, 0.0864], ["In", 0.5008, 0.9987, 0.0901], ["In", 0.7363, 0.2628, 0.0924], ["In", 0.4936, 0.5084, 0.0899], ["In", 0.7521, 0.7527, 0.086], ["Sb", 0.1092, 0.3645, 0.0471], ["Sb", 0.3711, 0.1152, 0.0438], ["Sb", 0.1324, 0.8659, 0.0315], ["Sb", 0.3587, 0.6053, 0.0403], ["Sb", 0.6256, 0.3931, 0.0435], ["Sb", 0.8437, 0.1088, 0.0547], ["Sb", 0.6123, 0.8721, 0.039], ["Sb", 0.8921, 0.6277, 0.0389], ["In", 0.9494, 0.2467, 0.0131], ["In", 0.3099, 0.951, 0.9928], ["In", 0.0476, 0.6988, 0.9836], ["In", 0.2296, 0.4652, 0.9937], ["In", 0.4722, 0.2769, 0.0066], ["In", 0.6824, 0.0562, 0.0032], ["In", 0.494, 0.7208, 0.9962], ["In", 0.7932, 0.469, 0.9982], ["O", 0.3348, 0.6039, 0.829], ["Sc", 0.2966, 0.329, 0.9236], ["O", 0.2091, 0.9557, 0.765], ["O", 0.6456, 0.9981, 0.5416], ["O", 0.3881, 0.2667, 0.8873], ["O", 0.3147, 0.9467, 0.5711], ["Sc", 0.9798, 0.3589, 0.6015], ["Sc", 0.7114, 0.2403, 0.9514], ["O", 0.4859, 0.7843, 0.6519], ["O", 0.1049, 0.578, 0.688], ["Ba", 0.0137, 0.2758, 0.5018], ["O", 0.2987, 0.6043, 0.6379], ["O", 0.8622, 0.2777, 0.6394], ["Sc", 0.5938, 0.9522, 0.7568], ["O", 0.2497, 0.5792, 0.7421], ["O", 0.6542, 0.2184, 0.9023], ["O", 0.9486, 0.2264, 0.5717], ["O", 0.1708, 0.6792, 0.8914], ["Sc", 0.7945, 0.341, 0.8141], ["Sc", 0.1844, 0.6676, 0.8356], ["O", 0.8126, 0.3187, 0.7548], ["Sc", 0.6644, 0.5589, 0.9301], ["O", 0.9599, 0.6766, 0.5616], ["Sc", 0.6111, 0.7932, 0.6142], ["O", 0.2513, 0.7663, 0.7926], ["O", 0.0771, 0.9721, 0.9092], ["O", 0.9059, 0.1084, 0.7293], ["O", 0.9846, 0.7509, 0.9313], ["O", 0.6418, 0.3156, 0.8271], ["Sc", 0.1527, 0.5342, 0.9102], ["O", 0.6439, 0.0864, 0.7794], ["O", 0.2426, 0.3584, 0.6861], ["O", 0.4967, 0.621, 0.7665], ["Ba", 0.6874, 0.0856, 0.8496], ["Sc", 0.7658, 0.3959, 0.632], ["Sc", 0.683, 0.0109, 0.6797], ["O", 0.9843, 0.5143, 0.8995], ["Sc", 0.602, 0.1951, 0.6142], ["O", 0.9642, 0.2912, 0.9029], ["O", 0.1991, 0.1418, 0.7067], ["Ba", 0.3925, 0.377, 0.6404], ["Sc", 0.2989, 0.06, 0.7402], ["O", 0.7257, 0.8279, 0.5042], ["Sc", 0.7338, 0.7798, 0.7167], ["O", 0.1572, 0.3928, 0.9459], ["Sc", 0.4649, 0.9861, 0.5628], ["Sc", 0.7631, 0.4916, 0.7372], ["O", 0.0962, 0.7594, 0.7412], ["Sc", 0.8503, 0.8532, 0.6388], ["O", 0.5868, 0.5102, 0.8803], ["O", 0.5608, 0.6556, 0.5975], ["Ba", 0.4831, 0.114, 0.914], ["Ba", 0.0859, 0.6313, 0.6125], ["O", 0.8717, 0.4714, 0.6043], ["O", 0.9269, 0.7773, 0.4999], ["O", 0.2577, 0.8817, 0.8895], ["O", 0.498, 0.1422, 0.5767], ["Sc", 0.447, 0.6469, 0.6337], ["O", 0.2982, 0.4679, 0.8992], ["Sc", 0.2526, 0.8254, 0.5407], ["Ba", 0.9421, 0.9954, 0.9563], ["O", 0.5322, 0.2769, 0.7549], ["O", 0.6531, 0.2755, 0.5142], ["O", 0.826, 0.5423, 0.9469], ["Sc", 0.6157, 0.3006, 0.7068], ["Ba", 0.2543, 0.1448, 0.5521], ["O", 0.8233, 0.1882, 0.8117], ["O", 0.7043, 0.8503, 0.6634], ["O", 0.7174, 0.1778, 0.7052], ["O", 0.1076, 0.434, 0.7484], ["Sc", 0.9667, 0.3814, 0.7568], ["Sc", 0.0854, 0.5905, 0.7483], ["O", 0.4745, 0.1274, 0.8352], ["O", 0.9535, 0.387, 0.8139], ["O", 0.1858, 0.2041, 0.9127], ["Sc", 0.297, 0.4486, 0.8445], ["O", 0.8558, 0.004, 0.6287], ["O", 0.5752, 0.8019, 0.7319], ["O", 0.9991, 0.2956, 0.7094], ["O", 0.1147, 0.8629, 0.5237], ["Sc", 0.3907, 0.8482, 0.9133], ["O", 0.1487, 0.5103, 0.8523], ["O", 0.8458, 0.3905, 0.5304], ["O", 0.5285, 0.858, 0.5759], ["O", 0.7461, 0.7603, 0.7723], ["O", 0.4325, 0.424, 0.8135], ["Ba", 0.2006, 0.9637, 0.6358], ["Sc", 0.9617, 0.1076, 0.6079], ["O", 0.4627, 0.7301, 0.8863], ["O", 0.5575, 0.8625, 0.8072], ["O", 0.746, 0.9562, 0.7318], ["Sc", 0.3357, 0.2023, 0.8388], ["O", 0.7029, 0.6227, 0.7139], ["O", 0.6559, 0.3445, 0.601], ["O", 0.0083, 0.5482, 0.5027], ["O", 0.0516, 0.0756, 0.4955], ["Sc", 0.4945, 0.146, 0.7818], ["O", 0.7613, 0.825, 0.5925], ["Sc", 0.7384, 0.0051, 0.5863], ["Ba", 0.8586, 0.811, 0.8265], ["Ba", 0.2014, 0.5024, 0.5263], ["O", 0.459, 0.0492, 0.5109], ["O", 0.3239, 0.017, 0.9413], ["O", 0.8786, 0.619, 0.8491], ["O", 0.7202, 0.4873, 0.7955], ["O", 0.7386, 0.6536, 0.8965], ["Sc", 0.2117, 0.0416, 0.9035], ["O", 0.084, 0.8076, 0.8406], ["Sc", 0.073, 0.2647, 0.9394], ["O", 0.1505, 0.5896, 0.9664], ["O", 0.247, 0.0868, 0.8528], ["O", 0.7197, 0.8954, 0.8645], ["O", 0.3371, 0.1726, 0.7779], ["Sc", 0.1037, 0.4207, 0.6905], ["O", 0.5895, 0.1817, 0.9805], ["Sc", 0.0143, 0.9759, 0.534], ["Sc", 0.7765, 0.1516, 0.7603], ["O", 0.991, 0.7951, 0.6372], ["O", 0.5538, 0.9853, 0.7017], ["O", 0.0707, 0.0341, 0.5805], ["O", 0.6029, 0.4477, 0.7339], ["O", 0.4016, 0.8308, 0.9696], ["Sc", 0.6381, 0.3599, 0.8808], ["O", 0.0266, 0.1601, 0.9746], ["Sc", 0.9022, 0.9479, 0.7334], ["O", 0.1894, 0.6904, 0.5537], ["O", 0.3574, 0.7436, 0.7206], ["O", 0.7834, 0.4194, 0.8681], ["Sc", 0.5554, 0.5825, 0.7163], ["Ba", 0.542, 0.7375, 0.517], ["O", 0.9179, 0.5155, 0.741], ["O", 0.861, 0.9847, 0.5467], ["Sc", 0.7622, 0.9876, 0.503], ["Ba", 0.3595, 0.9355, 0.8234], ["Sc", 0.8896, 0.6397, 0.9083], ["Sc", 0.0533, 0.7129, 0.5185], ["Sc", 0.9966, 0.5213, 0.838], ["O", 0.2342, 0.3176, 0.8269], ["O", 0.052, 0.448, 0.5659], ["O", 0.5023, 0.5485, 0.5022], ["O", 0.3235, 0.9461, 0.6995], ["O", 0.4816, 0.5446, 0.6715], ["Ba", 0.2962, 0.3561, 0.7556], ["O", 0.5409, 0.2682, 0.662], ["O", 0.641, 0.0496, 0.6291], ["Ba", 0.6442, 0.4693, 0.5421], ["Sc", 0.5907, 0.8281, 0.8621], ["O", 0.7519, 0.3887, 0.6885], ["Sc", 0.9087, 0.5245, 0.5467], ["Sc", 0.346, 0.6582, 0.7716], ["O", 0.0414, 0.9543, 0.7017], ["Sc", 0.1134, 0.8232, 0.8938], ["O", 0.834, 0.1713, 0.4998], ["O", 0.8575, 0.3331, 0.9743], ["O", 0.6077, 0.6725, 0.8353], ["Sc", 0.872, 0.4068, 0.9156], ["Sc", 0.1781, 0.2369, 0.6564], ["O", 0.8815, 0.8173, 0.7009], ["O", 0.2697, 0.2071, 0.6179], ["Sc", 0.851, 0.2633, 0.6936], ["O", 0.3435, 0.7965, 0.4983], ["Sc", 0.2504, 0.6421, 0.6873], ["Sc", 0.8255, 0.7498, 0.5442], ["Sc", 0.4615, 0.8616, 0.6974], ["O", 0.5879, 0.6292, 0.9669], ["Sc", 0.6024, 0.7309, 0.7829], ["Sc", 0.2403, 0.8396, 0.7263], ["O", 0.1892, 0.7839, 0.6757], ["Sc", 0.7988, 0.2526, 0.5444], ["O", 0.692, 0.3954, 0.9355], ["O", 0.0648, 0.6191, 0.8019], ["O", 0.3573, 0.3482, 0.9752], ["O", 0.7747, 0.6127, 0.5375], ["Sc", 0.5652, 0.4006, 0.7886], ["Sc", 0.1021, 0.8527, 0.7875], ["Ba", 0.0644, 0.2307, 0.8445], ["O", 0.6479, 0.0889, 0.4748], ["O", 0.2198, 0.2977, 0.5069], ["O", 0.0857, 0.3587, 0.6403], ["O", 0.1473, 0.6597, 0.4721], ["O", 0.4934, 0.9312, 0.887], ["O", 0.7133, 0.1569, 0.5746], ["Sc", 0.593, 0.1397, 0.5302], ["O", 0.0546, 0.133, 0.6513], ["O", 0.4459, 0.0082, 0.7618], ["Sc", 0.0343, 0.8003, 0.6894], ["O", 0.8564, 0.9513, 0.4597], ["Sc", 0.0491, 0.109, 0.7052], ["Sc", 0.7278, 0.5694, 0.8467], ["O", 0.9646, 0.9147, 0.7806], ["O", 0.7734, 0.0991, 0.9588], ["Sc", 0.4786, 0.6083, 0.8572]]}, "structure_after_r2scan": {"lattice_angstrom": [[13.113, 0.0, 0.0], [0.0, 13.113, 0.0], [0.0, 0.0, 36.225]], "sites_fractional": [["In", 0.9934, 0.0155, 0.4456], ["In", 0.2997, 0.3039, 0.4589], ["In", 0.0404, 0.5529, 0.4484], ["In", 0.2653, 0.7465, 0.4551], ["In", 0.5134, 0.018, 0.4591], ["In", 0.7186, 0.2399, 0.4673], ["In", 0.4545, 0.4658, 0.4591], ["In", 0.833, 0.7892, 0.466], ["Sb", 0.133, 0.3831, 0.4101], ["Sb", 0.3762, 0.1355, 0.4122], ["Sb", 0.1355, 0.8818, 0.4101], ["Sb", 0.3859, 0.624, 0.4068], ["Sb", 0.6251, 0.3785, 0.4142], ["Sb", 0.8685, 0.1508, 0.4058], ["Sb", 0.6272, 0.8745, 0.4132], ["Sb", 0.8785, 0.6452, 0.4091], ["In", 0.0068, 0.2594, 0.3627], ["In", 0.2567, 0.0075, 0.3642], ["In", 0.0098, 0.76, 0.363], ["In", 0.2542, 0.5053, 0.363], ["In", 0.5059, 0.2529, 0.3652], ["In", 0.7494, 0.0026, 0.3663], ["In", 0.5075, 0.7579, 0.364], ["In", 0.7496, 0.5008, 0.3659], ["Sb", 0.125, 0.125, 0.3167], ["Sb", 0.375, 0.375, 0.3167], ["Sb", 0.125, 0.625, 0.3167], ["Sb", 0.375, 0.875, 0.3167], ["Sb", 0.625, 0.125, 0.3167], ["Sb", 0.875, 0.375, 0.3167], ["Sb", 0.625, 0.625, 0.3167], ["Sb", 0.875, 0.875, 0.3167], ["In", 0.0, 0.0, 0.2715], ["In", 0.25, 0.25, 0.2715], ["In", 0.0, 0.5, 0.2715], ["In", 0.25, 0.75, 0.2715], ["In", 0.5, 0.0, 0.2715], ["In", 0.75, 0.25, 0.2715], ["In", 0.5, 0.5, 0.2715], ["In", 0.75, 0.75, 0.2715], ["Sb", 0.125, 0.375, 0.2262], ["Sb", 0.375, 0.125, 0.2262], ["Sb", 0.125, 0.875, 0.2262], ["Sb", 0.375, 0.625, 0.2262], ["Sb", 0.625, 0.375, 0.2262], ["Sb", 0.875, 0.125, 0.2262], ["Sb", 0.625, 0.875, 0.2262], ["Sb", 0.875, 0.625, 0.2262], ["In", 0.0, 0.25, 0.181], ["In", 0.25, 0.0, 0.181], ["In", 0.0, 0.75, 0.181], ["In", 0.25, 0.5, 0.181], ["In", 0.5, 0.25, 0.181], ["In", 0.75, 0.0, 0.181], ["In", 0.5, 0.75, 0.181], ["In", 0.75, 0.5, 0.181], ["Sb", 0.125, 0.125, 0.1357], ["Sb", 0.375, 0.375, 0.1357], ["Sb", 0.125, 0.625, 0.1357], ["Sb", 0.375, 0.875, 0.1357], ["Sb", 0.625, 0.125, 0.1357], ["Sb", 0.875, 0.375, 0.1357], ["Sb", 0.625, 0.625, 0.1357], ["Sb", 0.875, 0.875, 0.1357], ["In", 0.0117, 0.9865, 0.0882], ["In", 0.2515, 0.2418, 0.0896], ["In", 0.9994, 0.5021, 0.0894], ["In", 0.2545, 0.741, 0.0864], ["In", 0.5028, 0.9958, 0.0901], ["In", 0.7405, 0.2584, 0.093], ["In", 0.4967, 0.5054, 0.0898], ["In", 0.758, 0.7457, 0.0852], ["Sb", 0.1073, 0.3549, 0.0476], ["Sb", 0.3671, 0.1035, 0.044], ["Sb", 0.1346, 0.8535, 0.0319], ["Sb", 0.3598, 0.5968, 0.04], ["Sb", 0.6235, 0.3808, 0.0441], ["Sb", 0.8446, 0.101, 0.0562], ["Sb", 0.6133, 0.864, 0.0401], ["Sb", 0.8835, 0.6105, 0.0355], ["In", 0.9511, 0.2331, 0.0122], ["In", 0.3094, 0.9351, 0.991], ["In", 0.0493, 0.6804, 0.9843], ["In", 0.2325, 0.4463, 0.9937], ["In", 0.4742, 0.2603, 0.0075], ["In", 0.6877, 0.0433, 0.0039], ["In", 0.498, 0.7132, 0.9969], ["In", 0.7785, 0.4461, 0.9926], ["O", 0.3349, 0.5825, 0.8265], ["Sc", 0.3002, 0.3052, 0.925], ["O", 0.2117, 0.936, 0.7645], ["O", 0.6544, 0.9865, 0.5348], ["O", 0.3936, 0.235, 0.8915], ["O", 0.3247, 0.9261, 0.5738], ["Sc", 0.9853, 0.3359, 0.6046], ["Sc", 0.7138, 0.2262, 0.9522], ["O", 0.4934, 0.7615, 0.6536], ["O", 0.1127, 0.5546, 0.6889], ["Ba", 0.0061, 0.2627, 0.5065], ["O", 0.3107, 0.5759, 0.6399], ["O", 0.8705, 0.2704, 0.643], ["Sc", 0.5967, 0.9347, 0.7577], ["O", 0.2592, 0.5584, 0.7415], ["O", 0.6589, 0.2055, 0.9033], ["O", 0.94, 0.2106, 0.5736], ["O", 0.1845, 0.6612, 0.8925], ["Sc", 0.8051, 0.3165, 0.814], ["Sc", 0.1914, 0.6494, 0.8359], ["O", 0.824, 0.3087, 0.7553], ["Sc", 0.6664, 0.5523, 0.9286], ["O", 0.968, 0.655, 0.5629], ["Sc", 0.6196, 0.777, 0.6182], ["O", 0.2554, 0.7486, 0.7924], ["O", 0.0829, 0.9519, 0.911], ["O", 0.9119, 0.0927, 0.7277], ["O", 0.9944, 0.7318, 0.9317], ["O", 0.6518, 0.2948, 0.8285], ["Sc", 0.159, 0.5163, 0.9112], ["O", 0.6413, 0.069, 0.7799], ["O", 0.2515, 0.3315, 0.6875], ["O", 0.5036, 0.6036, 0.7707], ["Ba", 0.6892, 0.0727, 0.8493], ["Sc", 0.7768, 0.3851, 0.6348], ["Sc", 0.6901, 0.9958, 0.6804], ["O", 0.9939, 0.4968, 0.9001], ["Sc", 0.6121, 0.1801, 0.6147], ["O", 0.9722, 0.2726, 0.9015], ["O", 0.201, 0.115, 0.7029], ["Ba", 0.3932, 0.3614, 0.6418], ["Sc", 0.3002, 0.0403, 0.7393], ["O", 0.732, 0.7869, 0.5081], ["Sc", 0.7404, 0.7607, 0.7171], ["O", 0.1598, 0.3726, 0.9473], ["Sc", 0.468, 0.9782, 0.566], ["Sc", 0.7739, 0.4714, 0.7398], ["O", 0.1002, 0.7395, 0.7412], ["Sc", 0.8555, 0.8375, 0.6405], ["O", 0.6026, 0.4971, 0.8789], ["O", 0.5618, 0.645, 0.5956], ["Ba", 0.4922, 0.0827, 0.9164], ["Ba", 0.0862, 0.6099, 0.6155], ["O", 0.8846, 0.4558, 0.6064], ["O", 0.9427, 0.7938, 0.5101], ["O", 0.2663, 0.8656, 0.8931], ["O", 0.5034, 0.129, 0.5786], ["Sc", 0.4567, 0.6249, 0.6351], ["O", 0.3021, 0.4444, 0.9015], ["Sc", 0.2621, 0.8057, 0.5437], ["Ba", 0.9446, 0.9778, 0.9564], ["O", 0.531, 0.2648, 0.7564], ["O", 0.6446, 0.273, 0.5184], ["O", 0.8303, 0.5254, 0.9453], ["Sc", 0.6206, 0.2898, 0.708], ["Ba", 0.2428, 0.1155, 0.5491], ["O", 0.8258, 0.1644, 0.8093], ["O", 0.7092, 0.8347, 0.665], ["O", 0.7199, 0.1658, 0.7071], ["O", 0.1183, 0.4137, 0.7497], ["Sc", 0.9779, 0.362, 0.7582], ["Sc", 0.0891, 0.5702, 0.7485], ["O", 0.4786, 0.1067, 0.835], ["O", 0.9628, 0.365, 0.8151], ["O", 0.1856, 0.187, 0.9107], ["Sc", 0.3053, 0.4347, 0.8471], ["O", 0.8528, 0.985, 0.6293], ["O", 0.5819, 0.7815, 0.7317], ["O", 0.0081, 0.2774, 0.7099], ["O", 0.1344, 0.8464, 0.522], ["Sc", 0.3969, 0.8033, 0.9102], ["O", 0.1565, 0.4915, 0.854], ["O", 0.8431, 0.3782, 0.5288], ["O", 0.5591, 0.8702, 0.5832], ["O", 0.7544, 0.7589, 0.7721], ["O", 0.4612, 0.4258, 0.8237], ["Ba", 0.2051, 0.9505, 0.6376], ["Sc", 0.9583, 0.0759, 0.6022], ["O", 0.4685, 0.6965, 0.8799], ["O", 0.5598, 0.8424, 0.8072], ["O", 0.7545, 0.9563, 0.734], ["Sc", 0.3434, 0.1803, 0.8416], ["O", 0.7115, 0.6064, 0.7174], ["O", 0.6897, 0.3217, 0.5969], ["O", 0.0131, 0.5386, 0.5037], ["O", 0.0471, 0.0559, 0.4968], ["Sc", 0.494, 0.1281, 0.7811], ["O", 0.768, 0.8055, 0.5944], ["Sc", 0.7282, 0.9783, 0.5851], ["Ba", 0.8654, 0.7946, 0.8279], ["Ba", 0.2001, 0.4799, 0.5287], ["O", 0.4587, 0.0391, 0.5128], ["O", 0.3199, 0.0249, 0.9458], ["O", 0.8888, 0.599, 0.8496], ["O", 0.7303, 0.4659, 0.7972], ["O", 0.7476, 0.644, 0.8963], ["Sc", 0.2163, 0.0236, 0.9046], ["O", 0.0936, 0.7892, 0.8418], ["Sc", 0.0766, 0.2453, 0.9392], ["O", 0.1546, 0.573, 0.9677], ["O", 0.2516, 0.0662, 0.8531], ["O", 0.7225, 0.8809, 0.8634], ["O", 0.3382, 0.1534, 0.7773], ["Sc", 0.114, 0.3973, 0.6918], ["O", 0.5924, 0.1668, 0.982], ["Sc", 0.0134, 0.9421, 0.5316], ["Sc", 0.7761, 0.1176, 0.7583], ["O", 0.9936, 0.7739, 0.6381], ["O", 0.5611, 0.9651, 0.7022], ["O", 0.0731, 0.0053, 0.5776], ["O", 0.6119, 0.4327, 0.7369], ["O", 0.4026, 0.8165, 0.9674], ["Sc", 0.6437, 0.3451, 0.8813], ["O", 0.028, 0.1432, 0.9751], ["Sc", 0.9108, 0.9321, 0.7341], ["O", 0.1923, 0.6714, 0.5555], ["O", 0.3638, 0.7244, 0.721], ["O", 0.791, 0.3983, 0.8699], ["Sc", 0.5641, 0.5666, 0.7189], ["Ba", 0.5507, 0.7291, 0.5219], ["O", 0.9306, 0.4987, 0.7433], ["O", 0.8665, 0.9868, 0.551], ["Sc", 0.7804, 0.0178, 0.5048], ["Ba", 0.3641, 0.9158, 0.8236], ["Sc", 0.8971, 0.623, 0.9082], ["Sc", 0.0632, 0.6982, 0.5216], ["Sc", 0.0064, 0.5008, 0.8385], ["O", 0.2534, 0.3025, 0.8281], ["O", 0.0507, 0.415, 0.5632], ["O", 0.5023, 0.5403, 0.5041], ["O", 0.3284, 0.9256, 0.6997], ["O", 0.5002, 0.5259, 0.6725], ["Ba", 0.3061, 0.3402, 0.7565], ["O", 0.5552, 0.2646, 0.6602], ["O", 0.6471, 0.0391, 0.6307], ["Ba", 0.6433, 0.4651, 0.5452], ["Sc", 0.5981, 0.8045, 0.8616], ["O", 0.7568, 0.376, 0.6909], ["Sc", 0.9138, 0.5044, 0.5483], ["Sc", 0.3506, 0.641, 0.7716], ["O", 0.0454, 0.9369, 0.7006], ["Sc", 0.1219, 0.8039, 0.8952], ["O", 0.8249, 0.168, 0.5031], ["O", 0.8586, 0.3142, 0.9722], ["O", 0.6286, 0.6545, 0.8333], ["Sc", 0.8849, 0.3895, 0.9147], ["Sc", 0.1828, 0.215, 0.6542], ["O", 0.8858, 0.8034, 0.7016], ["O", 0.2711, 0.1848, 0.615], ["Sc", 0.8564, 0.249, 0.6969], ["O", 0.3524, 0.7819, 0.5006], ["Sc", 0.256, 0.6213, 0.6881], ["Sc", 0.8313, 0.7304, 0.5487], ["Sc", 0.4661, 0.8423, 0.6983], ["O", 0.5921, 0.6265, 0.9657], ["Sc", 0.6127, 0.7163, 0.7827], ["Sc", 0.2451, 0.8192, 0.7262], ["O", 0.1932, 0.7626, 0.6759], ["Sc", 0.7887, 0.2532, 0.5531], ["O", 0.6851, 0.3859, 0.9404], ["O", 0.0734, 0.5991, 0.8025], ["O", 0.3584, 0.3336, 0.9771], ["O", 0.7826, 0.592, 0.5422], ["Sc", 0.578, 0.383, 0.7911], ["Sc", 0.1081, 0.8324, 0.7879], ["Ba", 0.0777, 0.2093, 0.8441], ["O", 0.6451, 0.0981, 0.4735], ["O", 0.2195, 0.2813, 0.5066], ["O", 0.0988, 0.3439, 0.6401], ["O", 0.1493, 0.6511, 0.4723], ["O", 0.4954, 0.8983, 0.8882], ["O", 0.7106, 0.1332, 0.573], ["Sc", 0.592, 0.1308, 0.531], ["O", 0.0555, 0.1147, 0.6465], ["O", 0.4485, 0.9882, 0.7613], ["Sc", 0.0391, 0.784, 0.6899], ["O", 0.8562, 0.9461, 0.4628], ["Sc", 0.0498, 0.0923, 0.7007], ["Sc", 0.7405, 0.5493, 0.8472], ["O", 0.9721, 0.8985, 0.7815], ["O", 0.7755, 0.083, 0.959], ["Sc", 0.4952, 0.5777, 0.8468]]}, "definitions": "The barrier for holes is the channel's valence edge less the insulator's, and that for electrons is the insulator's conduction edge less the channel's. By our own rule, the glass's valence edge passes over one filled level for every 20 anions, which in oxides usually puts it 0.2 to 0.7 eV under the highest, and with nitrogen can put it further. Its conduction edge passes over up to as many empty levels that are spread over fewer than ten atoms.", "notes_on_the_results": {"caveats": ["The channel has next to no gap in this calculation, and any that the real one has would lower the barrier for electrons."]}, "run_times": ["r²SCAN and HSE06 on the channel's crystal in our DFT code (8 atoms): 59 s on 16 vCPUs (AMD EPYC).", "melt, quench and vibrations of the glass with PET-MAD, 6 runs (108 atoms): 1,109 to 1,247 s each on 4 vCPUs (Intel Xeon).", "r²SCAN relaxation of the glass in our DFT code, 6 runs (108 atoms): 198 to 375 s each on 16 vCPUs (AMD EPYC, Intel Xeon).", "levels of the glass in our DFT code, once with HSE06 and twice with dielectric-dependent PBE0, 6 runs (108 atoms): 497 to 1,147 s each on 16 vCPUs (Intel Xeon).", "melt and quench of the insulator on the channel with PET-MAD, 10 runs (280 atoms): 749 to 1,735 s each on 16 vCPUs (AMD EPYC, Intel Xeon).", "r²SCAN relaxation of the stack in our DFT code, 10 runs (280 atoms): 552 to 1,532 s each on 16 vCPUs (AMD EPYC, Intel Xeon)."]}